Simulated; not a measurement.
{"material": "amorphous Ba₀.₇La₀.₃O₁.₁₅ on GaN", "family": "amorphous insulators on GaN and silicon carbide", "design": {"channel": "GaN", "host": "Ba", "guest": "La", "share": 0.3, "nitrogen": 0}, "what": "one periodic stack of amorphous Ba₀.₇La₀.₃O₁.₁₅ and GaN(0001), with two interfaces", "formula": "Ba32Ga120La14H18N120O62", "method": "Quenched from the melt with the learned potential PET-MAD, and partly relaxed in r²SCAN with the channel's inner planes held. The barriers use this stack's line-up, HSE06 edges for the channel, and dielectric-dependent PBE0 edges for the vibrating glass. The channel is two mirrored halves, whose backs are capped with hydrogen and face each other across a gap.", "check_against_measurements": {"summary": "Barriers for holes were compared with 18 photoemission values from three groups, mostly of simple oxides on GaN. A change of insulator within one group's values was 0.63 eV off, against 1.03 eV for predicting no change, but among the metal oxides alone it was hardly better than predicting no change. Barriers for electrons failed the same check (1.6 eV off, no better than no change), and oxynitrides, the interface's own dipole and the other properties are unchecked.", "properties": {"barrier for holes": {"bar": "missed, with an error in a change of 0.63 eV, where 0.5 was allowed and predicting no change gives 1.03", "least_change_taken_as_resolved": "0.65 eV"}}, "failed": {"barrier for electrons": "an error in a change of 1.63 eV, against a bar of 0.50 and 1.60 for predicting no change"}}, "known_limit": "Against 12 measured cases on GaN and SiC, ten of this method's conduction edges were within about 0.8 eV, as often high as low. MgO's was about 3 eV too low, and that of an oxide of Al and Ti 1.5 eV too high. So a change in the barrier for electrons between insulators was no better than predicting none.", "caveats": ["By our own rule, a cell is partly crystallised if its cations' strongest Bragg peak is over half a perfect crystal's. Glassy ones have 0.15 to 0.4 of it, and some lie between.", "The hybrid's gaps of these glasses can miss those of real films by about 2 eV either way. Silica's is 9.9 eV against a measured 8.9 (Afanas'ev and Stesmans, 2000), and MgO's barriers on GaN are 2.3 eV for holes and 0.1 for electrons, against a measured 1.2 and 2.8 (Supardan and colleagues, 2019)."], "quench_ps": 13.8, "partly_crystallised": false, "strongest_bragg_peak_of_the_cations": 0.456, "barriers_ev": {"electrons": 1.61, "holes": -0.578}, "r2scan_gap_at_one_k_point_ev": 1.194, "largest_force_left_ev_angstrom": 0.428, "structure_from_learned_potential": {"lattice_angstrom": [[9.567, 5.524, 0.0], [-9.567, 5.524, 0.0], [0.0, 0.0, 54.017]], "sites_fractional": [["Ga", 0.9921, 0.4797, 0.5191], ["Ga", 0.174, 0.8305, 0.5225], ["Ga", 0.9966, 0.0095, 0.5216], ["Ga", 0.1718, 0.3318, 0.5084], ["Ga", 0.3276, 0.6496, 0.5211], ["Ga", 0.3327, 0.167, 0.5216], ["Ga", 0.5048, 0.4996, 0.5095], ["Ga", 0.6622, 0.8357, 0.5229], ["Ga", 0.5045, 0.0033, 0.521], ["Ga", 0.6666, 0.3382, 0.5215], ["Ga", 0.8432, 0.6709, 0.5212], ["Ga", 0.8433, 0.1886, 0.5187], ["N", 0.1614, 0.6553, 0.5095], ["N", 0.3358, 0.0015, 0.509], ["N", 0.1679, 0.1627, 0.5068], ["N", 0.3383, 0.4992, 0.5041], ["N", 0.4926, 0.8272, 0.5094], ["N", 0.4987, 0.3293, 0.5067], ["N", 0.672, 0.6714, 0.5086], ["N", 0.8274, 0.006, 0.5093], ["N", 0.6688, 0.1732, 0.5081], ["N", 0.8354, 0.5007, 0.5082], ["N", 0.0066, 0.8419, 0.5098], ["N", 0.0087, 0.3335, 0.5031], ["Ga", 0.1658, 0.6655, 0.4724], ["Ga", 0.3336, 0.9992, 0.4725], ["Ga", 0.1667, 0.1617, 0.4703], ["Ga", 0.3342, 0.5029, 0.4682], ["Ga", 0.4993, 0.8331, 0.4726], ["Ga", 0.4998, 0.3288, 0.4704], ["Ga", 0.6719, 0.672, 0.471], ["Ga", 0.8325, 0.0009, 0.4724], ["Ga", 0.6661, 0.167, 0.4718], ["Ga", 0.8331, 0.5001, 0.4719], ["Ga", 0.0021, 0.8349, 0.4728], ["Ga", 0.998, 0.3334, 0.4683], ["N", 0.0, 0.5, 0.4595], ["N", 0.1667, 0.8333, 0.4595], ["N", 0.0, 0.0, 0.4595], ["N", 0.1667, 0.3333, 0.4595], ["N", 0.3333, 0.6667, 0.4595], ["N", 0.3333, 0.1667, 0.4595], ["N", 0.5, 0.5, 0.4595], ["N", 0.6667, 0.8333, 0.4595], ["N", 0.5, 0.0, 0.4595], ["N", 0.6667, 0.3333, 0.4595], ["N", 0.8333, 0.6667, 0.4595], ["N", 0.8333, 0.1667, 0.4595], ["Ga", 0.0, 0.5, 0.4233], ["Ga", 0.1667, 0.8333, 0.4233], ["Ga", 0.0, 0.0, 0.4233], ["Ga", 0.1667, 0.3333, 0.4233], ["Ga", 0.3333, 0.6667, 0.4233], ["Ga", 0.3333, 0.1667, 0.4233], ["Ga", 0.5, 0.5, 0.4233], ["Ga", 0.6667, 0.8333, 0.4233], ["Ga", 0.5, 0.0, 0.4233], ["Ga", 0.6667, 0.3333, 0.4233], ["Ga", 0.8333, 0.6667, 0.4233], ["Ga", 0.8333, 0.1667, 0.4233], ["N", 0.1667, 0.6667, 0.4114], ["N", 0.3333, 1.0, 0.4114], ["N", 0.1667, 0.1667, 0.4114], ["N", 0.3333, 0.5, 0.4114], ["N", 0.5, 0.8333, 0.4114], ["N", 0.5, 0.3333, 0.4114], ["N", 0.6667, 0.6667, 0.4114], ["N", 0.8333, 1.0, 0.4114], ["N", 0.6667, 0.1667, 0.4114], ["N", 0.8333, 0.5, 0.4114], ["N", 0.0, 0.8333, 0.4114], ["N", 1.0, 0.3333, 0.4114], ["Ga", 0.1667, 0.6667, 0.3752], ["Ga", 0.3333, 1.0, 0.3752], ["Ga", 0.1667, 0.1667, 0.3752], ["Ga", 0.3333, 0.5, 0.3752], ["Ga", 0.5, 0.8333, 0.3752], ["Ga", 0.5, 0.3333, 0.3752], ["Ga", 0.6667, 0.6667, 0.3752], ["Ga", 0.8333, 1.0, 0.3752], ["Ga", 0.6667, 0.1667, 0.3752], ["Ga", 0.8333, 0.5, 0.3752], ["Ga", 0.0, 0.8333, 0.3752], ["Ga", 1.0, 0.3333, 0.3752], ["N", 0.0, 0.5, 0.3633], ["N", 0.1667, 0.8333, 0.3633], ["N", 0.0, 0.0, 0.3633], ["N", 0.1667, 0.3333, 0.3633], ["N", 0.3333, 0.6667, 0.3633], ["N", 0.3333, 0.1667, 0.3633], ["N", 0.5, 0.5, 0.3633], ["N", 0.6667, 0.8333, 0.3633], ["N", 0.5, 0.0, 0.3633], ["N", 0.6667, 0.3333, 0.3633], ["N", 0.8333, 0.6667, 0.3633], ["N", 0.8333, 0.1667, 0.3633], ["Ga", 0.0, 0.5, 0.3271], ["Ga", 0.1667, 0.8333, 0.3271], ["Ga", 0.0, 0.0, 0.3271], ["Ga", 0.1667, 0.3333, 0.3271], ["Ga", 0.3333, 0.6667, 0.3271], ["Ga", 0.3333, 0.1667, 0.3271], ["Ga", 0.5, 0.5, 0.3271], ["Ga", 0.6667, 0.8333, 0.3271], ["Ga", 0.5, 0.0, 0.3271], ["Ga", 0.6667, 0.3333, 0.3271], ["Ga", 0.8333, 0.6667, 0.3271], ["Ga", 0.8333, 0.1667, 0.3271], ["N", 0.1667, 0.6667, 0.3152], ["N", 0.3333, 1.0, 0.3152], ["N", 0.1667, 0.1667, 0.3152], ["N", 0.3333, 0.5, 0.3152], ["N", 0.5, 0.8333, 0.3152], ["N", 0.5, 0.3333, 0.3152], ["N", 0.6667, 0.6667, 0.3152], ["N", 0.8333, 1.0, 0.3152], ["N", 0.6667, 0.1667, 0.3152], ["N", 0.8333, 0.5, 0.3152], ["N", 0.0, 0.8333, 0.3152], ["N", 1.0, 0.3333, 0.3152], ["H", 0.3333, 1.0, 0.2964], ["H", 0.1667, 0.1667, 0.2964], ["H", 0.3333, 0.5, 0.2964], ["H", 0.5, 0.8333, 0.2964], ["H", 0.6667, 0.6667, 0.2964], ["H", 0.6667, 0.1667, 0.2964], ["H", 0.8333, 0.5, 0.2964], ["H", 0.0, 0.8333, 0.2964], ["H", 1.0, 0.3333, 0.2964], ["Ga", 0.9895, 0.4855, 0.9983], ["Ga", 0.1741, 0.8421, 0.9967], ["Ga", 0.0014, 0.0024, 0.9979], ["Ga", 0.1771, 0.3341, 0.9981], ["Ga", 0.3315, 0.6656, 0.9977], ["Ga", 0.3369, 0.1642, 0.0085], ["Ga", 0.5061, 0.5045, 0.9979], ["Ga", 0.6678, 0.8481, 0.0023], ["Ga", 0.5195, 0.0014, 0.0023], ["Ga", 0.6689, 0.3381, 0.0095], ["Ga", 0.8423, 0.6753, 0.9977], ["Ga", 0.8239, 0.1521, 0.0017], ["N", 0.1599, 0.6623, 0.009], ["N", 0.347, 0.0007, 0.0116], ["N", 0.1702, 0.1654, 0.012], ["N", 0.3388, 0.503, 0.011], ["N", 0.4933, 0.8264, 0.0134], ["N", 0.5005, 0.3366, 0.0132], ["N", 0.6723, 0.6759, 0.0097], ["N", 0.8399, 0.9991, 0.0139], ["N", 0.6716, 0.1739, 0.0143], ["N", 0.8352, 0.506, 0.0124], ["N", 0.008, 0.8395, 0.0107], ["N", 0.9999, 0.323, 0.0104], ["Ga", 0.1662, 0.6663, 0.0465], ["Ga", 0.3337, 0.9963, 0.0489], ["Ga", 0.1632, 0.1664, 0.0486], ["Ga", 0.3341, 0.5011, 0.0472], ["Ga", 0.4983, 0.8304, 0.0491], ["Ga", 0.4995, 0.3359, 0.0503], ["Ga", 0.6681, 0.6679, 0.0472], ["Ga", 0.8348, 0.9995, 0.0493], ["Ga", 0.6674, 0.1654, 0.0504], ["Ga", 0.8379, 0.505, 0.049], ["Ga", 0.0014, 0.8347, 0.047], ["Ga", 0.0008, 0.3325, 0.0474], ["N", 0.0, 0.5, 0.0599], ["N", 0.1667, 0.8333, 0.0599], ["N", 0.0, 0.0, 0.0599], ["N", 0.1667, 0.3333, 0.0599], ["N", 0.3333, 0.6667, 0.0599], ["N", 0.3333, 0.1667, 0.0599], ["N", 0.5, 0.5, 0.0599], ["N", 0.6667, 0.8333, 0.0599], ["N", 0.5, 0.0, 0.0599], ["N", 0.6667, 0.3333, 0.0599], ["N", 0.8333, 0.6667, 0.0599], ["N", 0.8333, 0.1667, 0.0599], ["Ga", 0.0, 0.5, 0.0962], ["Ga", 0.1667, 0.8333, 0.0962], ["Ga", 0.0, 0.0, 0.0962], ["Ga", 0.1667, 0.3333, 0.0962], ["Ga", 0.3333, 0.6667, 0.0962], ["Ga", 0.3333, 0.1667, 0.0962], ["Ga", 0.5, 0.5, 0.0962], ["Ga", 0.6667, 0.8333, 0.0962], ["Ga", 0.5, 0.0, 0.0962], ["Ga", 0.6667, 0.3333, 0.0962], ["Ga", 0.8333, 0.6667, 0.0962], ["Ga", 0.8333, 0.1667, 0.0962], ["N", 0.1667, 0.6667, 0.108], ["N", 0.3333, 1.0, 0.108], ["N", 0.1667, 0.1667, 0.108], ["N", 0.3333, 0.5, 0.108], ["N", 0.5, 0.8333, 0.108], ["N", 0.5, 0.3333, 0.108], ["N", 0.6667, 0.6667, 0.108], ["N", 0.8333, 1.0, 0.108], ["N", 0.6667, 0.1667, 0.108], ["N", 0.8333, 0.5, 0.108], ["N", 0.0, 0.8333, 0.108], ["N", 1.0, 0.3333, 0.108], ["Ga", 0.1667, 0.6667, 0.1442], ["Ga", 0.3333, 1.0, 0.1442], ["Ga", 0.1667, 0.1667, 0.1442], ["Ga", 0.3333, 0.5, 0.1442], ["Ga", 0.5, 0.8333, 0.1442], ["Ga", 0.5, 0.3333, 0.1442], ["Ga", 0.6667, 0.6667, 0.1442], ["Ga", 0.8333, 1.0, 0.1442], ["Ga", 0.6667, 0.1667, 0.1442], ["Ga", 0.8333, 0.5, 0.1442], ["Ga", 0.0, 0.8333, 0.1442], ["Ga", 1.0, 0.3333, 0.1442], ["N", 0.0, 0.5, 0.1561], ["N", 0.1667, 0.8333, 0.1561], ["N", 0.0, 0.0, 0.1561], ["N", 0.1667, 0.3333, 0.1561], ["N", 0.3333, 0.6667, 0.1561], ["N", 0.3333, 0.1667, 0.1561], ["N", 0.5, 0.5, 0.1561], ["N", 0.6667, 0.8333, 0.1561], ["N", 0.5, 0.0, 0.1561], ["N", 0.6667, 0.3333, 0.1561], ["N", 0.8333, 0.6667, 0.1561], ["N", 0.8333, 0.1667, 0.1561], ["Ga", 0.0, 0.5, 0.1923], ["Ga", 0.1667, 0.8333, 0.1923], ["Ga", 0.0, 0.0, 0.1923], ["Ga", 0.1667, 0.3333, 0.1923], ["Ga", 0.3333, 0.6667, 0.1923], ["Ga", 0.3333, 0.1667, 0.1923], ["Ga", 0.5, 0.5, 0.1923], ["Ga", 0.6667, 0.8333, 0.1923], ["Ga", 0.5, 0.0, 0.1923], ["Ga", 0.6667, 0.3333, 0.1923], ["Ga", 0.8333, 0.6667, 0.1923], ["Ga", 0.8333, 0.1667, 0.1923], ["N", 0.1667, 0.6667, 0.2042], ["N", 0.3333, 1.0, 0.2042], ["N", 0.1667, 0.1667, 0.2042], ["N", 0.3333, 0.5, 0.2042], ["N", 0.5, 0.8333, 0.2042], ["N", 0.5, 0.3333, 0.2042], ["N", 0.6667, 0.6667, 0.2042], ["N", 0.8333, 1.0, 0.2042], ["N", 0.6667, 0.1667, 0.2042], ["N", 0.8333, 0.5, 0.2042], ["N", 0.0, 0.8333, 0.2042], ["N", 1.0, 0.3333, 0.2042], ["H", 0.3333, 1.0, 0.2231], ["H", 0.1667, 0.1667, 0.2231], ["H", 0.3333, 0.5, 0.2231], ["H", 0.5, 0.8333, 0.2231], ["H", 0.6667, 0.6667, 0.2231], ["H", 0.6667, 0.1667, 0.2231], ["H", 0.8333, 0.5, 0.2231], ["H", 0.0, 0.8333, 0.2231], ["H", 1.0, 0.3333, 0.2231], ["O", 0.8724, 0.073, 0.6224], ["Ba", 0.1476, 0.1302, 0.7843], ["Ba", 0.8321, 0.1352, 0.8184], ["O", 0.1544, 0.9106, 0.8399], ["O", 0.9686, 0.5998, 0.8119], ["O", 0.2002, 0.8233, 0.5559], ["O", 0.0512, 0.038, 0.7414], ["O", 0.1087, 0.1034, 0.907], ["Ba", 0.0241, 0.5026, 0.8816], ["Ba", 0.1156, 0.6609, 0.9423], ["O", 0.1877, 0.7574, 0.8984], ["La", 0.7148, 0.4197, 0.9492], ["O", 0.8128, 0.4423, 0.9123], ["La", 0.5158, 0.4137, 0.7626], ["Ba", 0.8524, 0.0328, 0.8801], ["Ba", 0.5185, 0.9388, 0.9371], ["O", 0.5433, 0.1925, 0.9391], ["Ba", 0.7851, 0.0679, 0.577], ["O", 0.6324, 0.3213, 0.8518], ["O", 0.0538, 0.8565, 0.6238], ["O", 0.6889, 0.5502, 0.6096], ["Ba", 0.1889, 0.3113, 0.5707], ["O", 0.3118, 0.4105, 0.761], ["O", 0.2827, 0.6192, 0.8016], ["Ba", 0.288, 0.876, 0.6389], ["O", 0.5897, 0.7414, 0.9203], ["O", 0.3518, 0.69, 0.9642], ["O", 0.309, 0.9232, 0.6857], ["La", 0.4928, 0.3837, 0.6331], ["O", 0.6687, 0.0076, 0.9793], ["Ba", 0.8678, 0.4797, 0.5805], ["O", 0.7648, 0.2792, 0.7892], ["Ba", 0.23, 0.4588, 0.6502], ["O", 0.3847, 0.0712, 0.8782], ["O", 0.6432, 0.3653, 0.5542], ["O", 0.4119, 0.2139, 0.7349], ["La", 0.2258, 0.4244, 0.8281], ["Ba", 0.4471, 0.8483, 0.869], ["O", 0.3584, 0.5659, 0.8622], ["O", 0.4871, 0.2636, 0.7976], ["O", 0.1894, 0.6687, 0.7441], ["O", 0.1704, 0.4415, 0.9151], ["Ba", 0.2809, 0.1468, 0.9441], ["Ba", 0.99, 0.2498, 0.9418], ["O", 0.5331, 0.477, 0.9658], ["Ba", 0.7939, 0.8524, 0.7545], ["O", 0.9107, 0.3323, 0.5456], ["Ba", 0.5241, 0.0713, 0.7743], ["Ba", 0.5532, 0.7564, 0.8092], ["La", 0.1367, 0.9196, 0.8829], ["O", 0.653, 0.0618, 0.8967], ["O", 0.2755, 0.2558, 0.6741], ["La", 0.5774, 0.5899, 0.6903], ["Ba", 0.8855, 0.6318, 0.6487], ["O", 0.3292, 0.1976, 0.5548], ["Ba", 0.0394, 0.8846, 0.5773], ["Ba", 0.5963, 0.574, 0.5686], ["O", 0.9265, 0.4223, 0.9667], ["Ba", 0.454, 0.1863, 0.6891], ["O", 0.7715, 0.7606, 0.6732], ["Ba", 0.3974, 0.791, 0.5766], ["Ba", 0.6904, 0.7959, 0.6307], ["O", 0.6612, 0.5882, 0.7973], ["Ba", 0.6159, 0.6241, 0.8794], ["La", 0.2399, 0.3207, 0.8844], ["O", 0.6853, 0.8547, 0.8505], ["O", 0.3152, 0.5689, 0.5518], ["La", 0.2105, 0.7874, 0.8086], ["O", 0.3462, 0.5675, 0.7054], ["O", 0.8453, 0.6717, 0.555], ["O", 0.9807, 0.0297, 0.9657], ["O", 0.0325, 0.2992, 0.8595], ["O", 0.6444, 0.818, 0.5566], ["O", 0.9979, 0.0632, 0.5539], ["Ba", 0.6842, 0.1316, 0.6366], ["O", 0.4422, 0.3956, 0.9088], ["O", 0.1051, 0.6044, 0.6522], ["La", 0.5986, 0.2389, 0.8934], ["O", 0.5348, 0.0258, 0.5547], ["O", 0.4484, 0.9468, 0.8229], ["O", 0.274, 0.3349, 0.6132], ["O", 0.7164, 0.2453, 0.5974], ["La", 0.3939, 0.136, 0.8355], ["Ba", 0.8502, 0.8297, 0.9342], ["O", 0.4344, 0.1478, 0.6235], ["O", 0.891, 0.8102, 0.8849], ["La", 0.497, 0.1727, 0.5801], ["O", 0.8844, 0.9578, 0.798], ["O", 0.4826, 0.5805, 0.6501], ["O", 0.6292, 0.4235, 0.669], ["O", 0.2817, 0.2592, 0.844], ["O", 0.5269, 0.8991, 0.6176], ["O", 0.2122, 0.3389, 0.9652], ["La", 0.3858, 0.6446, 0.748], ["Ba", 0.0985, 0.0904, 0.6388], ["O", 0.8606, 0.6606, 0.9644], ["Ba", 0.1937, 0.6715, 0.6962], ["Ba", 0.2009, 0.9312, 0.7351], ["Ba", 0.8858, 0.7946, 0.8277], ["O", 0.0567, 0.2917, 0.8005], ["O", 0.5651, 0.8561, 0.7645], ["La", 0.3988, 0.5359, 0.938], ["La", 0.7225, 0.4267, 0.8136], ["Ba", 0.2054, 0.2735, 0.7184], ["Ba", 0.0235, 0.4615, 0.7756], ["O", 0.5979, 0.6074, 0.7361], ["O", 0.2464, 0.9497, 0.7805], ["O", 0.2117, 0.8955, 0.9644]]}, "structure_after_r2scan": {"lattice_angstrom": [[9.567, 5.524, 0.0], [-9.567, 5.524, 0.0], [0.0, 0.0, 54.017]], "sites_fractional": [["Ga", 0.9915, 0.4807, 0.5196], ["Ga", 0.1699, 0.8319, 0.5228], ["Ga", 0.9936, 0.009, 0.5217], ["Ga", 0.1729, 0.3361, 0.5115], ["Ga", 0.324, 0.6488, 0.5206], ["Ga", 0.3315, 0.1698, 0.522], ["Ga", 0.5044, 0.4998, 0.5102], ["Ga", 0.6587, 0.8329, 0.523], ["Ga", 0.5015, 0.0024, 0.5212], ["Ga", 0.6653, 0.3362, 0.5216], ["Ga", 0.8397, 0.6691, 0.5217], ["Ga", 0.8423, 0.1877, 0.5194], ["N", 0.1593, 0.6573, 0.5093], ["N", 0.3335, 0.0029, 0.5091], ["N", 0.1659, 0.165, 0.5072], ["N", 0.3387, 0.4999, 0.504], ["N", 0.49, 0.8265, 0.5091], ["N", 0.4984, 0.3297, 0.5067], ["N", 0.6714, 0.6715, 0.5082], ["N", 0.8243, 0.0049, 0.5092], ["N", 0.6678, 0.1717, 0.5082], ["N", 0.8341, 0.4999, 0.5083], ["N", 0.003, 0.8411, 0.5098], ["N", 0.0086, 0.3338, 0.5037], ["Ga", 0.1651, 0.6658, 0.4726], ["Ga", 0.3332, 0.9997, 0.4728], ["Ga", 0.1665, 0.1635, 0.471], ["Ga", 0.3335, 0.5019, 0.4686], ["Ga", 0.4989, 0.8329, 0.4727], ["Ga", 0.4998, 0.3291, 0.4707], ["Ga", 0.6716, 0.6717, 0.4713], ["Ga", 0.8318, 0.0008, 0.4727], ["Ga", 0.6662, 0.167, 0.4721], ["Ga", 0.8331, 0.5, 0.4722], ["Ga", 0.0015, 0.8349, 0.4731], ["Ga", 0.999, 0.3334, 0.469], ["N", 0.0, 0.5, 0.4595], ["N", 0.1667, 0.8333, 0.4595], ["N", 0.0, 0.0, 0.4595], ["N", 0.1667, 0.3333, 0.4595], ["N", 0.3333, 0.6667, 0.4595], ["N", 0.3333, 0.1667, 0.4595], ["N", 0.5, 0.5, 0.4595], ["N", 0.6667, 0.8333, 0.4595], ["N", 0.5, 0.0, 0.4595], ["N", 0.6667, 0.3333, 0.4595], ["N", 0.8333, 0.6667, 0.4595], ["N", 0.8333, 0.1667, 0.4595], ["Ga", 0.0, 0.5, 0.4233], ["Ga", 0.1667, 0.8333, 0.4233], ["Ga", 0.0, 0.0, 0.4233], ["Ga", 0.1667, 0.3333, 0.4233], ["Ga", 0.3333, 0.6667, 0.4233], ["Ga", 0.3333, 0.1667, 0.4233], ["Ga", 0.5, 0.5, 0.4233], ["Ga", 0.6667, 0.8333, 0.4233], ["Ga", 0.5, 0.0, 0.4233], ["Ga", 0.6667, 0.3333, 0.4233], ["Ga", 0.8333, 0.6667, 0.4233], ["Ga", 0.8333, 0.1667, 0.4233], ["N", 0.1667, 0.6667, 0.4114], ["N", 0.3333, 1.0, 0.4114], ["N", 0.1667, 0.1667, 0.4114], ["N", 0.3333, 0.5, 0.4114], ["N", 0.5, 0.8333, 0.4114], ["N", 0.5, 0.3333, 0.4114], ["N", 0.6667, 0.6667, 0.4114], ["N", 0.8333, 1.0, 0.4114], ["N", 0.6667, 0.1667, 0.4114], ["N", 0.8333, 0.5, 0.4114], ["N", 0.0, 0.8333, 0.4114], ["N", 1.0, 0.3333, 0.4114], ["Ga", 0.1667, 0.6667, 0.3752], ["Ga", 0.3333, 1.0, 0.3752], ["Ga", 0.1667, 0.1667, 0.3752], ["Ga", 0.3333, 0.5, 0.3752], ["Ga", 0.5, 0.8333, 0.3752], ["Ga", 0.5, 0.3333, 0.3752], ["Ga", 0.6667, 0.6667, 0.3752], ["Ga", 0.8333, 1.0, 0.3752], ["Ga", 0.6667, 0.1667, 0.3752], ["Ga", 0.8333, 0.5, 0.3752], ["Ga", 0.0, 0.8333, 0.3752], ["Ga", 1.0, 0.3333, 0.3752], ["N", 0.0, 0.5, 0.3633], ["N", 0.1667, 0.8333, 0.3633], ["N", 0.0, 0.0, 0.3633], ["N", 0.1667, 0.3333, 0.3633], ["N", 0.3333, 0.6667, 0.3633], ["N", 0.3333, 0.1667, 0.3633], ["N", 0.5, 0.5, 0.3633], ["N", 0.6667, 0.8333, 0.3633], ["N", 0.5, 0.0, 0.3633], ["N", 0.6667, 0.3333, 0.3633], ["N", 0.8333, 0.6667, 0.3633], ["N", 0.8333, 0.1667, 0.3633], ["Ga", 0.0, 0.5, 0.3271], ["Ga", 0.1667, 0.8333, 0.3271], ["Ga", 0.0, 0.0, 0.3271], ["Ga", 0.1667, 0.3333, 0.3271], ["Ga", 0.3333, 0.6667, 0.3271], ["Ga", 0.3333, 0.1667, 0.3271], ["Ga", 0.5, 0.5, 0.3271], ["Ga", 0.6667, 0.8333, 0.3271], ["Ga", 0.5, 0.0, 0.3271], ["Ga", 0.6667, 0.3333, 0.3271], ["Ga", 0.8333, 0.6667, 0.3271], ["Ga", 0.8333, 0.1667, 0.3271], ["N", 0.1667, 0.6667, 0.3152], ["N", 0.3333, 1.0, 0.3152], ["N", 0.1667, 0.1667, 0.3152], ["N", 0.3333, 0.5, 0.3152], ["N", 0.5, 0.8333, 0.3152], ["N", 0.5, 0.3333, 0.3152], ["N", 0.6667, 0.6667, 0.3152], ["N", 0.8333, 1.0, 0.3152], ["N", 0.6667, 0.1667, 0.3152], ["N", 0.8333, 0.5, 0.3152], ["N", 0.0, 0.8333, 0.3152], ["N", 1.0, 0.3333, 0.3152], ["H", 0.3333, 1.0, 0.2964], ["H", 0.1667, 0.1667, 0.2964], ["H", 0.3333, 0.5, 0.2964], ["H", 0.5, 0.8333, 0.2964], ["H", 0.6667, 0.6667, 0.2964], ["H", 0.6667, 0.1667, 0.2964], ["H", 0.8333, 0.5, 0.2964], ["H", 0.0, 0.8333, 0.2964], ["H", 1.0, 0.3333, 0.2964], ["Ga", 0.9852, 0.4824, 0.9983], ["Ga", 0.1716, 0.8395, 0.9962], ["Ga", 0.9976, 0.9996, 0.9974], ["Ga", 0.174, 0.3326, 0.9974], ["Ga", 0.3274, 0.6636, 0.9974], ["Ga", 0.3365, 0.1641, 0.0064], ["Ga", 0.5047, 0.5077, 0.997], ["Ga", 0.6664, 0.8498, 0.0013], ["Ga", 0.5172, 0.0001, 0.0013], ["Ga", 0.6694, 0.3377, 0.0084], ["Ga", 0.8412, 0.6742, 0.9974], ["Ga", 0.8225, 0.1541, 0.0005], ["N", 0.1564, 0.6603, 0.0092], ["N", 0.3455, 0.0005, 0.0114], ["N", 0.1691, 0.1641, 0.0115], ["N", 0.3364, 0.5014, 0.0108], ["N", 0.4913, 0.8256, 0.0131], ["N", 0.5005, 0.3373, 0.0122], ["N", 0.6717, 0.6772, 0.0096], ["N", 0.8376, 0.0008, 0.0136], ["N", 0.6695, 0.1724, 0.014], ["N", 0.8338, 0.5057, 0.0129], ["N", 0.0065, 0.8386, 0.0108], ["N", 0.9993, 0.3226, 0.0107], ["Ga", 0.1654, 0.6659, 0.0461], ["Ga", 0.3338, 0.9969, 0.0482], ["Ga", 0.1636, 0.1662, 0.0479], ["Ga", 0.3337, 0.5008, 0.0468], ["Ga", 0.4981, 0.8304, 0.0485], ["Ga", 0.4992, 0.3357, 0.0493], ["Ga", 0.6681, 0.6686, 0.0466], ["Ga", 0.8345, 0.9998, 0.0487], ["Ga", 0.6673, 0.1655, 0.0498], ["Ga", 0.8373, 0.5046, 0.0488], ["Ga", 0.0011, 0.8345, 0.0467], ["Ga", 0.0006, 0.332, 0.047], ["N", 0.0, 0.5, 0.0599], ["N", 0.1667, 0.8333, 0.0599], ["N", 0.0, 0.0, 0.0599], ["N", 0.1667, 0.3333, 0.0599], ["N", 0.3333, 0.6667, 0.0599], ["N", 0.3333, 0.1667, 0.0599], ["N", 0.5, 0.5, 0.0599], ["N", 0.6667, 0.8333, 0.0599], ["N", 0.5, 0.0, 0.0599], ["N", 0.6667, 0.3333, 0.0599], ["N", 0.8333, 0.6667, 0.0599], ["N", 0.8333, 0.1667, 0.0599], ["Ga", 0.0, 0.5, 0.0962], ["Ga", 0.1667, 0.8333, 0.0962], ["Ga", 0.0, 0.0, 0.0962], ["Ga", 0.1667, 0.3333, 0.0962], ["Ga", 0.3333, 0.6667, 0.0962], ["Ga", 0.3333, 0.1667, 0.0962], ["Ga", 0.5, 0.5, 0.0962], ["Ga", 0.6667, 0.8333, 0.0962], ["Ga", 0.5, 0.0, 0.0962], ["Ga", 0.6667, 0.3333, 0.0962], ["Ga", 0.8333, 0.6667, 0.0962], ["Ga", 0.8333, 0.1667, 0.0962], ["N", 0.1667, 0.6667, 0.108], ["N", 0.3333, 1.0, 0.108], ["N", 0.1667, 0.1667, 0.108], ["N", 0.3333, 0.5, 0.108], ["N", 0.5, 0.8333, 0.108], ["N", 0.5, 0.3333, 0.108], ["N", 0.6667, 0.6667, 0.108], ["N", 0.8333, 1.0, 0.108], ["N", 0.6667, 0.1667, 0.108], ["N", 0.8333, 0.5, 0.108], ["N", 0.0, 0.8333, 0.108], ["N", 1.0, 0.3333, 0.108], ["Ga", 0.1667, 0.6667, 0.1442], ["Ga", 0.3333, 1.0, 0.1442], ["Ga", 0.1667, 0.1667, 0.1442], ["Ga", 0.3333, 0.5, 0.1442], ["Ga", 0.5, 0.8333, 0.1442], ["Ga", 0.5, 0.3333, 0.1442], ["Ga", 0.6667, 0.6667, 0.1442], ["Ga", 0.8333, 1.0, 0.1442], ["Ga", 0.6667, 0.1667, 0.1442], ["Ga", 0.8333, 0.5, 0.1442], ["Ga", 0.0, 0.8333, 0.1442], ["Ga", 1.0, 0.3333, 0.1442], ["N", 0.0, 0.5, 0.1561], ["N", 0.1667, 0.8333, 0.1561], ["N", 0.0, 0.0, 0.1561], ["N", 0.1667, 0.3333, 0.1561], ["N", 0.3333, 0.6667, 0.1561], ["N", 0.3333, 0.1667, 0.1561], ["N", 0.5, 0.5, 0.1561], ["N", 0.6667, 0.8333, 0.1561], ["N", 0.5, 0.0, 0.1561], ["N", 0.6667, 0.3333, 0.1561], ["N", 0.8333, 0.6667, 0.1561], ["N", 0.8333, 0.1667, 0.1561], ["Ga", 0.0, 0.5, 0.1923], ["Ga", 0.1667, 0.8333, 0.1923], ["Ga", 0.0, 0.0, 0.1923], ["Ga", 0.1667, 0.3333, 0.1923], ["Ga", 0.3333, 0.6667, 0.1923], ["Ga", 0.3333, 0.1667, 0.1923], ["Ga", 0.5, 0.5, 0.1923], ["Ga", 0.6667, 0.8333, 0.1923], ["Ga", 0.5, 0.0, 0.1923], ["Ga", 0.6667, 0.3333, 0.1923], ["Ga", 0.8333, 0.6667, 0.1923], ["Ga", 0.8333, 0.1667, 0.1923], ["N", 0.1667, 0.6667, 0.2042], ["N", 0.3333, 1.0, 0.2042], ["N", 0.1667, 0.1667, 0.2042], ["N", 0.3333, 0.5, 0.2042], ["N", 0.5, 0.8333, 0.2042], ["N", 0.5, 0.3333, 0.2042], ["N", 0.6667, 0.6667, 0.2042], ["N", 0.8333, 1.0, 0.2042], ["N", 0.6667, 0.1667, 0.2042], ["N", 0.8333, 0.5, 0.2042], ["N", 0.0, 0.8333, 0.2042], ["N", 1.0, 0.3333, 0.2042], ["H", 0.3333, 1.0, 0.2231], ["H", 0.1667, 0.1667, 0.2231], ["H", 0.3333, 0.5, 0.2231], ["H", 0.5, 0.8333, 0.2231], ["H", 0.6667, 0.6667, 0.2231], ["H", 0.6667, 0.1667, 0.2231], ["H", 0.8333, 0.5, 0.2231], ["H", 0.0, 0.8333, 0.2231], ["H", 1.0, 0.3333, 0.2231], ["O", 0.8212, 0.0479, 0.6236], ["Ba", 0.101, 0.1379, 0.7855], ["Ba", 0.8077, 0.1614, 0.8228], ["O", 0.1169, 0.9015, 0.8407], ["O", 0.9296, 0.6109, 0.809], ["O", 0.1863, 0.8239, 0.5561], ["O", 0.0116, 0.0485, 0.7414], ["O", 0.0617, 0.0938, 0.9072], ["Ba", 0.0196, 0.4996, 0.8796], ["Ba", 0.0933, 0.6491, 0.9415], ["O", 0.1669, 0.7631, 0.8995], ["La", 0.6978, 0.4102, 0.9495], ["O", 0.7809, 0.4379, 0.9126], ["La", 0.4827, 0.4296, 0.7639], ["Ba", 0.7944, 0.0133, 0.8833], ["Ba", 0.4821, 0.9331, 0.937], ["O", 0.5158, 0.191, 0.9409], ["Ba", 0.7659, 0.0569, 0.5786], ["O", 0.5875, 0.3179, 0.8518], ["O", 0.0105, 0.8477, 0.6246], ["O", 0.63, 0.525, 0.6105], ["Ba", 0.1664, 0.3006, 0.5728], ["O", 0.2749, 0.4158, 0.7656], ["O", 0.2649, 0.6433, 0.7958], ["Ba", 0.2441, 0.8649, 0.6395], ["O", 0.5626, 0.7404, 0.9185], ["O", 0.3358, 0.6814, 0.9641], ["O", 0.2654, 0.9177, 0.6852], ["La", 0.429, 0.3604, 0.6366], ["O", 0.6635, 0.0045, 0.9782], ["Ba", 0.8568, 0.4687, 0.5813], ["O", 0.7284, 0.2901, 0.7903], ["Ba", 0.1724, 0.4405, 0.6529], ["O", 0.3286, 0.0939, 0.879], ["O", 0.639, 0.3584, 0.5541], ["O", 0.3801, 0.2235, 0.7357], ["La", 0.2327, 0.4482, 0.8203], ["Ba", 0.4003, 0.8445, 0.868], ["O", 0.288, 0.5516, 0.8594], ["O", 0.4559, 0.2792, 0.7983], ["O", 0.1444, 0.6842, 0.7445], ["O", 0.1479, 0.4417, 0.9153], ["Ba", 0.2475, 0.1312, 0.9414], ["Ba", 0.975, 0.2378, 0.94], ["O", 0.5309, 0.492, 0.9645], ["Ba", 0.7514, 0.8713, 0.7524], ["O", 0.9078, 0.3329, 0.546], ["Ba", 0.4909, 0.0921, 0.7735], ["Ba", 0.5363, 0.7993, 0.8075], ["La", 0.0923, 0.9084, 0.8829], ["O", 0.5882, 0.0502, 0.8955], ["O", 0.2485, 0.2507, 0.674], ["La", 0.528, 0.5908, 0.6907], ["Ba", 0.83, 0.6158, 0.6489], ["O", 0.3283, 0.2105, 0.5547], ["Ba", 0.0198, 0.8793, 0.5788], ["Ba", 0.5776, 0.5548, 0.5684], ["O", 0.906, 0.4031, 0.9682], ["Ba", 0.4226, 0.1808, 0.6917], ["O", 0.7218, 0.7581, 0.6714], ["Ba", 0.3776, 0.7815, 0.576], ["Ba", 0.6316, 0.7736, 0.6297], ["O", 0.6166, 0.5973, 0.799], ["Ba", 0.5789, 0.6199, 0.8769], ["La", 0.1951, 0.3007, 0.8805], ["O", 0.6388, 0.8464, 0.8513], ["O", 0.2896, 0.5535, 0.5504], ["La", 0.1737, 0.7927, 0.8067], ["O", 0.285, 0.5543, 0.7059], ["O", 0.835, 0.6634, 0.5553], ["O", 0.9704, 0.0159, 0.9651], ["O", 0.9758, 0.2652, 0.8646], ["O", 0.631, 0.8063, 0.5563], ["O", 0.9871, 0.0586, 0.5537], ["Ba", 0.6431, 0.1185, 0.6376], ["O", 0.4077, 0.3892, 0.9063], ["O", 0.0571, 0.5951, 0.6514], ["La", 0.5538, 0.2426, 0.893], ["O", 0.5233, 0.0187, 0.5546], ["O", 0.4113, 0.9514, 0.8223], ["O", 0.209, 0.3044, 0.6161], ["O", 0.7038, 0.2366, 0.5976], ["La", 0.3532, 0.1355, 0.8346], ["Ba", 0.8134, 0.8079, 0.9339], ["O", 0.4176, 0.1468, 0.6227], ["O", 0.8463, 0.7948, 0.8855], ["La", 0.4855, 0.1665, 0.5813], ["O", 0.8323, 0.9686, 0.7978], ["O", 0.425, 0.57, 0.6505], ["O", 0.5833, 0.4249, 0.6712], ["O", 0.2336, 0.2567, 0.839], ["O", 0.4851, 0.8957, 0.6158], ["O", 0.1995, 0.3296, 0.9645], ["La", 0.3403, 0.6547, 0.7502], ["Ba", 0.0281, 0.0572, 0.6453], ["O", 0.8594, 0.6552, 0.9645], ["Ba", 0.1401, 0.6653, 0.6972], ["Ba", 0.1596, 0.9354, 0.7367], ["Ba", 0.8486, 0.8022, 0.8261], ["O", 0.0249, 0.3199, 0.8032], ["O", 0.5229, 0.8744, 0.761], ["La", 0.3759, 0.5279, 0.936], ["La", 0.6831, 0.4347, 0.8144], ["Ba", 0.1826, 0.2833, 0.72], ["Ba", 0.9767, 0.4671, 0.7748], ["O", 0.551, 0.6186, 0.7358], ["O", 0.2078, 0.9693, 0.782], ["O", 0.211, 0.8906, 0.9642]]}, "definitions": "The barrier for holes is the channel's valence edge less the insulator's, and that for electrons is the insulator's conduction edge less the channel's. By our own rule, the glass's valence edge passes over one filled level for every 20 anions, which in oxides usually puts it 0.2 to 0.7 eV under the highest, and with nitrogen can put it further. Its conduction edge passes over up to as many empty levels that are spread over fewer than ten atoms.", "run_times": ["r²SCAN and HSE06 on the channel's crystal (4 atoms): 11 s on 16 vCPUs (Intel Xeon).", "melt, quench and vibrations of the glass with PET-MAD, 6 runs (86 atoms): 1,152 to 1,899 s each on 4 vCPUs (AMD EPYC).", "r²SCAN relaxation of the glass in the DFT code, 6 runs (86 atoms): 140 to 1,143 s each on 16 vCPUs (AMD EPYC, Intel Xeon).", "levels of the glass in the DFT code, once with HSE06 and twice with dielectric-dependent PBE0, 6 runs (86 atoms): 268 to 925 s each on 16 vCPUs (AMD EPYC, Intel Xeon).", "melt and quench of the insulator on the channel with PET-MAD, 10 runs (276 atoms): 622 to 3,044 s each on 16 vCPUs (AMD EPYC, Intel Xeon).", "r²SCAN relaxation of the stack in the DFT code, 10 runs (366 atoms): 561 to 1,652 s each on 16 vCPUs (AMD EPYC, Intel Xeon)."]}